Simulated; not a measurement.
{"formula": "RbKSiTe2S", "space_group": "C2/m", "property": "spin–orbit splittings at the band edges", "method": {"name": "r²SCAN with spin–orbit coupling", "program": "dft", "known_error": "In our tests on 11 semiconductors with no atom heavier than tellurium, r²SCAN's split-off energies were typically 5% under the measured ones (in Carrier and Wei, arXiv:cond-mat/0403409), while its gaps are usually too narrow, and its spin splittings have had only one test against measurement (Sakano et al., arXiv:1205.3005)."}, "notes": ["The bands, and so the gap, were made self-consistent with spin–orbit coupling, with no atom moved.", "The crystal has an inversion, which with time reversal keeps every level twofold, so no band's spins are split.", "Coordinates of k are in the reciprocal axes of the conventional cell.", "The remaining notes are on the crystal's structure and ground state.", "The gap in r²SCAN+rVV10 is typically 20 to 30% too narrow, by our tests."], "values": {"r²SCAN_gap_without_the_coupling_eV": 2.04, "r²SCAN_gap_with_the_coupling_eV": 1.96, "valence_top_at": "zone-boundary point k = (0, 0, 0.5)", "conduction_bottom_at": "zone-boundary point k = (1, 0, −0.5)", "valence_spin_splitting_meV": 0, "valence_spin_splitting_coefficient_α_eV_Å": 0, "conduction_spin_splitting_meV": 0, "conduction_spin_splitting_coefficient_α_eV_Å": 0}, "structure": {"cell": {"a": 14.475, "b": 7.124, "c": 10.524, "beta": 128.48}, "sites": [["Rb", "4i", 0.222, 0, 0.8336], ["K", "4i", 0.414, 0, 0.6447], ["Si", "4i", 0.1086, 0, 0.1713], ["Te", "4i", 0.1017, 0, 0.3984], ["Te", "4i", 0.3059, 0, 0.2435], ["S", "4g", 0, 0.2292, 0]], "relaxed_in": "r²SCAN+rVV10", "starting_structure": "a calculated one from the Open Quantum Materials Database"}, "ground_state": {"method": "r²SCAN+rVV10", "program": "dft", "energy_above_hull_meV_per_atom": 17, "magnetic_order": "none"}, "notes_on_the_results": {"notes": ["Without the coupling, the valence edge at the zone-boundary point k = (1, 0, −0.5) has three levels within 310 meV. With it, the second pair of levels there lies 260 meV lower than the first, and the third 459 meV lower. The closest fit to one threefold level has a split-off energy of 252 meV. That doesn't count as a value, since levels so far apart may be unrelated, and fit by chance.", "Without the coupling, the conduction edge isn't a threefold level that lies clear of the other bands, so it gets no split-off energy."]}, "run_times": {"this_property": ["r²SCAN single point, 2 runs (12 atoms): 9 s (24 k-points) and 26 s (108 k-points) on 4 vCPUs (Intel Xeon).", "r²SCAN single point with band energies (12 atoms, 24 k-points, bands at 73 k-points): 13 s on 16 vCPUs (AMD EPYC).", "r²SCAN single point with band energies, 2 runs (12 atoms, 24 k-points): 14 s (bands at 18 k-points) and 15 s (bands at 11 k-points) on 4 vCPUs (Intel Xeon).", "r²SCAN+SOC single point with band energies (12 atoms, 24 k-points, with a search for the band edges over many further k-points): 17 s on 16 vCPUs (Intel Xeon).", "Together these used 12 vCPU-minutes."]}}